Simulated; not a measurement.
{"formula": "CsLiHgS2", "space_group": "Cmme", "property": "point defect", "of": {"defect": "Mn on Li's site"}, "method": {"name": "r²SCAN+rVV10 supercell at one k-point, searched from several starting structures in PBEsol, corrected for its size, and set against HSE06's band edges", "program": "VASP 6.6.1, with our DFT code for the band edges and the permittivity, and pydefect 0.10.1 for the correction", "known_error": "Twenty-nine levels of Ti to Cu, nearly all in tetrahedral semiconductors, were 0.2 eV from measured ones on average, but both in gaps of over 3.5 eV were 0.8 too high; formation energies were 0.5 eV off for Schottky and Frenkel pairs, nearly all in halides, and a like calculation of neutral oxygen vacancies was 0.8 eV off."}, "notes": ["Charges from +4 to −4 were calculated, in a supercell of 50 atoms whose images lie 9.9 Å apart. There, at one mean-value k-point, away from Γ, VASP relaxed 52 defect structures with PBEsol, and then, with r²SCAN+rVV10, the best at each charge that the defect held. A relaxation stops, often at its first step in the second functional, once it is predicted to gain under 4 meV more in the first or 8 meV in the second, and that gain is counted. One that runs out of steps may have up to 50 meV left. The size correction (after Kumagai and Oba) uses a static permittivity of 7.2 to 9.1 by axis.", "Only the nearest neighbours are listed, so longer bonds may be left out.", "The remaining notes are on the crystal's structure and ground state.", "The gap in r²SCAN+rVV10 is typically 20 to 30% too narrow, by our tests.", "With spin–orbit coupling a gap in r²SCAN+rVV10 is usually too narrow, so it needn't be nearer the real one than the gap without."], "caution": "Some of these results are doubtful; see the notes after them.", "values": {"stable_charges": null, "transition_levels": null, "formation_energy_with_fermi_level_at_valence_band_top_eV": null, "formation_energy_with_fermi_level_in_mid_gap_eV": null}, "structure": {"cell": {"a": 6.146, "b": 14.265, "c": 6.137}, "sites": [["Cs", "4g", 0, 0.25, 0.26], ["Li", "4a", 0.25, 0, 0], ["Hg", "4d", 0, 0, 0.5], ["S", "8m", 0, 0.1057, 0.7886]], "relaxed_in": "r²SCAN+rVV10", "starting_structure": "a guess, made by putting other elements into another crystal's structure, and relaxing or resizing it with learned potentials"}, "ground_state": {"method": "r²SCAN+rVV10", "program": "our DFT code", "energy_above_hull_meV_per_atom": 0, "magnetic_order": "none"}, "notes_on_the_results": {"notes": ["The band edges are HSE06's, by our DFT code, 3.5 eV apart. Aligned by the mean electrostatic potential, HSE06's valence-band top lies 0.43 eV below r²SCAN+rVV10's, and its conduction-band bottom 0.18 eV above r²SCAN+rVV10's, whose gap is 2.88 eV with the supercell's settings. These values leave out spin–orbit coupling, which narrows the ground state's gap by 0.20 eV. Unless it is said below, a deep level stays put while those edges move, so its depth changes by that edge's shift.", "The defect's levels aren't settled, since at a charge of +4 a run didn't finish or didn't settle, and at a charge of −3 and −4 the whole cell rearranged. Started from the same rearrangement, the perfect supercell gains nothing that matters in PBEsol, so the rearrangement is the defect's own, and reaches too far for this cell.", "The study goes on without counting those runs of the defect, so none of the numbers below is settled. As the Fermi level rises through the gap, the defect's charge goes from +1 to 0, then −1, then −2. (+1/0) lies 2.63 eV above the valence-band top and 0.86 eV below the conduction-band bottom. (0/−1) lies 2.80 eV above the valence-band top and 0.69 eV below the conduction-band bottom. (−1/−2) lies 3.11 eV above the valence-band top and 0.38 eV below the conduction-band bottom.", "At a charge of +1, with five unpaired electrons and 96% of the atoms' spin on one Mn, it has 4 S at 2.45 Å, where Li had 4 S at 2.51 Å. At a charge of 0, with four unpaired electrons and 90% of the atoms' spin on one Mn, it has 4 S at 2.37 to 2.59 Å and 1 Hg at 2.71 Å, where Li had 4 S at 2.51 Å, and lies 0.4 Å off the site, and one Hg atom has moved 0.7 Å off its site. At a charge of −1, with five unpaired electrons and 95% of the atoms' spin on one Mn, it has 4 S at 2.36 to 2.62 Å, where Li had 4 S at 2.51 Å, and lies 0.3 Å off the site, and one Hg atom has moved 1.0 Å off its site. At a charge of −2, with four unpaired electrons and 90% of the atoms' spin on one Mn, it has 4 S at 2.36 to 2.77 Å and 2 Hg at 2.61 to 2.86 Å, where Li had 4 S at 2.51 Å, and lies 0.5 Å off the site, and 2 Hg atoms have moved 0.7 to 0.9 Å off their sites.", "Formation energy, not settled: 0.38 eV with the Fermi level in mid-gap (−1.36 eV at the valence-band top and 0.20 eV at the conduction-band bottom), under the conditions of growth that favour the defect most, with chemical potentials, counted from the elements at 0 K, of −1.81 eV for Mn and −1.98 eV for Li, in equilibrium with elemental Hg, solid Cs₂Hg₃S₄ from the Materials Project and solid CsLiMnS₂ from the Materials Project. Where the energy is below zero, the defect would form until it had moved the Fermi level.", "At a charge of 0 the defect can capture a hole from the valence-band top, which frees 2.63 eV. Its luminescence isn't settled, since its levels aren't, so these numbers are only for information. The atoms then move, by 11.9 amu^½ Å in mass-weighted distance, and give 1.37 eV to phonons, so the emission peaks at 1.27 eV. Of that relaxation, 0.15 eV is the correction for the cell's size, mostly for the ions' polarisation beyond it. The motion and its forces are only those within the cell. By the forces that set off that motion, the phonons' mean energy is 19 meV, and so the Huang–Rhys factor is 71. That makes the band 0.38 eV wide at half its height in the cold, and 0.64 eV at 300 K. The two states' parabolas cross 0.29 eV up, which is the classical barrier to capture without light. Any error in HSE06's gap passes into these energies.", "At a charge of +4, −3 and −4 at least one starting structure didn't settle, or rearranged the whole cell, and is left out. Where Mn has a partly filled d or f shell, its levels are less sure, since r²SCAN misplaces such a shell.", "These further numbers aren't settled. States at a charge of −3 and −4 aren't counted, since the whole cell rearranged. If they are counted, then by r²SCAN+rVV10's own states, at +4, +3, +2, +1, 0, −1, −2, −3 and −4, (−1/−3) lies 0.62 eV below the conduction-band bottom, and the uncounted state at a charge of −4 misses being stable by 0.61 eV.", "The remaining notes are on the crystal's structure and ground state.", "Learned potentials relaxed some other structures of this formula and put them higher, and DFT didn't calculate them, so one may still be lower."]}, "run_times": {"this_property": ["Our DFT code, r²SCAN single point, 2 runs (10 atoms): 8 s (36 k-points) and 15 s (144 k-points) on 4 vCPUs (Intel Xeon).", "Our DFT code, r²SCAN single point with band energies, 4 runs (10 atoms): from 5 s (90 k-points, bands at 4 k-points) to 22 s (36 k-points, bands at 64 k-points) on 4 vCPUs, summing to 54 s.", "Our DFT code, HSE06 single point with band energies (10 atoms, 36 k-points, bands at 4 k-points): 46 s on 16 vCPUs (AMD EPYC).", "Our DFT code, r²SCAN DFPT Γ-point phonons, permittivity and Born charges with their ground state (10 atoms, 36 k-points, further k-points of its own for the field's response): 15 s on 16 vCPUs (AMD EPYC).", "pydefect, finite-size charge corrections, 57 runs: 1 to 5 s each on 4 vCPUs, summing to 2.2 min.", "Its runs, timed or not, include those on the perfect crystal, and any on an element, but not those behind its hull of competing phases."]}}